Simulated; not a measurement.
{"formula": "Y2Co3NiGe4", "space_group": "P-4m2", "property": "electric field gradients and quadrupole couplings", "method": {"name": "r²SCAN", "program": "our DFT code", "known_error": "In our tests on 74 crystals, none a known magnet or with a U, 83 quadrupole couplings lay typically 10% from the measured ones, but small ones can be far off, and in four salts with nearly degenerate d orbitals Fe's Mössbauer splittings were mostly 1.6 to 3 times too large."}, "notes": ["The gradients are for atoms at rest. Vzz is the tensor's principal value of largest size. A coupling is the size of eQVzz/h, for the isotope's tabulated quadrupole moment Q (Stone, IAEA, INDC(NDS)-0833, 2021). A site's number counts its element's sites in the structure's order.", "The gradient at Ni is less sure than the known error says. In our repeats of gradients over 0.3 × 10²¹ V/m² that passed our other checks, our DFT code's and VASP's sizes differed by over a quarter at 17 of 48 sites of Ni and 12 of 44 of Ir, against 4% of all others.", "The gradients are those of the magnetic state, whose order, uneven filling of the orbitals or slight distortion can give a site a gradient or an asymmetry that the structure's symmetry forbids. Where it makes a site's atoms differ, the largest is given. An NQR line leaves out the hyperfine field of that order, which would split it.", "The remaining notes are on the crystal's structure and ground state.", "r²SCAN puts the magnetic metals Cr, Fe and Co too low in energy beside many of their compounds, so one that has been made can seem unstable, most of all where that element is among its competing phases.", "r²SCAN can give a metal moments that are too large, or that the real one lacks, and can choose the wrong order."], "caution": "Some of these results are doubtful; see the notes after them.", "values": {"sites": {"Y": {"Vzz_1e21_V_per_m2": 2.42, "asymmetry": 0.22}, "Co1": {"Vzz_1e21_V_per_m2": -2.85, "asymmetry": 0.0, "Vzz_axis": "along c", "isotope": "59Co", "quadrupole_coupling_size_MHz": 28.9, "highest_NQR_line_MHz": 6.2}, "Co2": {"Vzz_1e21_V_per_m2": -0.79, "asymmetry": 0.28, "Vzz_axis": "along c (towards a neighbouring Ge)", "isotope": "59Co", "quadrupole_coupling_size_MHz": 8.05, "highest_NQR_line_MHz": 1.71}, "Ni": {"Vzz_1e21_V_per_m2": -0.87, "asymmetry": 0.0, "isotope": "61Ni", "quadrupole_coupling_size_MHz": 3.4, "highest_NQR_line_MHz": 1.7}, "Ge1": {"Vzz_1e21_V_per_m2": -6.26, "asymmetry": 0.0, "isotope": "73Ge", "quadrupole_coupling_size_MHz": 29.7, "highest_NQR_line_MHz": 4.94}, "Ge2": {"Vzz_1e21_V_per_m2": -6.49, "asymmetry": 0.0, "isotope": "73Ge", "quadrupole_coupling_size_MHz": 30.8, "highest_NQR_line_MHz": 5.13}, "Ge3": {"Vzz_1e21_V_per_m2": -1.62, "asymmetry": 0.56, "isotope": "73Ge", "quadrupole_coupling_size_MHz": 7.66, "highest_NQR_line_MHz": 1.24}}}, "structure": {"cell": {"a": 4.067, "c": 9.474}, "sites": [["Y", "2g", 0, 0.5, 0.2496], ["Co", "1a", 0, 0, 0], ["Co", "2g", 0, 0.5, 0.6245], ["Ni", "1b", 0.5, 0.5, 0], ["Ge", "1c", 0.5, 0.5, 0.5], ["Ge", "1d", 0, 0, 0.5], ["Ge", "2g", 0, 0.5, 0.8685]], "relaxed_in": "r²SCAN", "starting_structure": "a calculated one from the Alexandria database"}, "ground_state": {"method": "r²SCAN", "program": "our DFT code", "energy_above_hull_meV_per_atom": 59, "magnetic_order": "antiferromagnetic"}, "notes_on_the_results": {"notes": ["At Co2, a coarser mesh of k-points changes the gradient by 8%.", "By Löwdin's projections, Co1's d orbitals hold 7.91 electrons, and dxy + dx²−y² − (dxz + dyz)/2 − dz² is −0.20, with z along the axis of Vzz; Co2's d orbitals hold 8.05 electrons, and dxy + dx²−y² − (dxz + dyz)/2 − dz² is −0.04, with z along the axis of Vzz. These counts move charge from anions to cations, so they compare only between sites with like neighbours, and to about 0.03 electron. A positive imbalance makes Vzz more positive, but uneven p orbitals, which aren't counted, often outweigh it.", "At Y, Ni, Ge1, Ge2 and Ge3, a coarser mesh of k-points may change the gradient by up to a quarter, or by 0.04 × 10²¹ V/m² where it is small."]}, "run_times": {"this_property": ["Our DFT code, r²SCAN single point with electric field gradients, 2 runs (20 atoms, spin-polarised): 76 s (288 k-points) and 1.7 min (676 k-points) on 16 vCPUs (AMD EPYC).", "Our DFT code, r²SCAN single point (20 atoms, 288 k-points, spin-polarised): 1.8 min on 16 vCPUs (AMD EPYC).", "Together these used 76 vCPU-minutes."]}}